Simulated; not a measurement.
{"formula": "Hg2P3Cl", "space_group": "C2/c", "property": "point defect", "of": {"defect": "interstitial H"}, "method": {"name": "DD-RSH-CAM supercell at one k-point, with the atoms held where r²SCAN left them after a search in PBEsol, and corrected for its size", "program": "VASP 6.6.1, with our DFT code for the band gap and the permittivities, and pydefect 0.10.1 for the correction"}, "notes": ["Charges from +1 to −1 were calculated, in a supercell of 48 atoms whose images lie 10.2 Å apart. There, at one mean-value k-point, away from Γ, VASP relaxed 14 defect structures with PBEsol, and then, with r²SCAN, the best at each charge that the defect held. A relaxation stops, often at its first step in the second functional, once it is predicted to gain under 4 meV more in the first or 8 meV in the second, and that gain is counted. One that runs out of steps may have up to 50 meV left. The size correction (after Kumagai and Oba) uses a static permittivity of 17 to 22 by axis.", "VASP then ran DD-RSH-CAM on three of the defect's structures and on the perfect cell, with the atoms held. Those are the states that were stable in r²SCAN or might become so, and the hybrid hasn't tested any other charge. The valence-band top is the perfect cell's highest level, moved by r²SCAN's step from its k-point to the true top, and the gap of 1.8 eV is DD-RSH-CAM's by our DFT code. These values leave out spin–orbit coupling, which hardly changes the ground state's gap. DD-RSH-CAM's share of exact exchange falls from 100% at short range to 10% at long range, which is the inverse of the crystal's electronic permittivity, and is half way between at 0.4 Å.", "Only its likeliest places were calculated, so a lower one may have been missed. Only the nearest neighbours are listed, so longer bonds may be left out.", "The remaining notes are on the crystal's structure and ground state.", "The gap in r²SCAN is typically 20 to 30% too narrow, by our tests."], "values": {"host_band_gap_eV": 1.76, "stable_charges": [1, -1], "transition_levels": [{"charges": "+1/-1", "above_valence_band_eV": 1.52, "below_conduction_band_eV": 0.24}]}, "structure": {"cell": {"a": 7.902, "b": 8.888, "c": 7.697, "beta": 97.99}, "sites": [["Hg", "8f", 0.2238, 0.1352, 0.1673], ["P", "4e", 0, 0.306, 0.25], ["P", "8f", 0.117, 0.4426, 0.4736], ["Cl", "4e", 0, 0.8722, 0.25]], "relaxed_in": "r²SCAN", "starting_structure": "a calculated one from the Materials Project"}, "ground_state": {"method": "r²SCAN", "program": "our DFT code", "energy_above_hull_meV_per_atom": 0, "magnetic_order": "none"}, "notes_on_the_results": {"notes": ["As the Fermi level rises through the gap, the defect's charge goes from +1 to −1. (+1/−1) lies 1.52 eV above the valence-band top and 0.24 eV below the conduction-band bottom. It takes more than one electron at once (negative U), and there the charge 0 lies 0.22 eV higher by a hydrogen-like estimate.", "Counting from the valence-band top, the study from r²SCAN's energies, in HSE06's gap of 1.7 eV, has (+1/−1) at 1.48 eV. That puts (+1/−1) 0.26 eV below HSE06's conduction-band bottom.", "At a charge of +1, it has 1 P at 1.42 Å. At a charge of −1, it has 1 P at 1.46 Å."], "on_the_method": {"known_error": "This sort of defect wasn't checked systematically, but donors' levels deeper than 0.1 eV were 0.4 eV from measured ones on average, and anion vacancies' 0.2 eV."}}, "run_times": {"this_property": ["Our DFT code, r²SCAN DFPT permittivity and Born charges with their ground state (12 atoms, 60 k-points, further k-points of its own for the field's response): 44 s on 16 vCPUs (AMD EPYC).", "Our DFT code, RPA@r²SCAN dielectric matrix at one q-point with its ground state (12 atoms, 2 k-points, 1,117 empty bands, 150 eV screening cutoff): 20 s on 16 vCPUs (AMD EPYC).", "Our DFT code, DD-RSH-CAM single point (12 atoms, 63 k-points): 3.3 min on 16 vCPUs (Intel Xeon).", "Our DFT code, DD-RSH-CAM's screened stand-in single point with band energies (12 atoms, 63 k-points, bands at 3 k-points): 2.8 min on 16 vCPUs (AMD EPYC).", "Our DFT code, r²SCAN single point (12 atoms, 36 k-points): 8 s on 4 vCPUs (AMD EPYC).", "Our DFT code, r²SCAN single point (12 atoms, 192 k-points): 7 s on 16 vCPUs (AMD EPYC).", "Our DFT code, HSE06 single point with band energies (12 atoms, 63 k-points, bands at 3 k-points): 2.4 min on 16 vCPUs (AMD EPYC).", "Our DFT code, r²SCAN single point with band energies (12 atoms, 75 k-points, bands at 4 k-points): 11 s on 4 vCPUs (AMD EPYC).", "Our DFT code, r²SCAN DFPT Γ-point phonons, permittivity and Born charges with their ground state (12 atoms, 60 k-points, further k-points of its own for the field's response): 69 s on 16 vCPUs (Intel Xeon).", "pydefect, finite-size charge corrections, 16 runs: 2 s each on 4 vCPUs (Intel Xeon), summing to 32 s.", "Its runs, timed or not, include those on the perfect crystal, and the semilocal search for the defect's structures."]}}